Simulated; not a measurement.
{"formula": "Ba3CaP2Br2", "space_group": "Cm", "property": "band gap", "method": {"name": "HSE06, without phonons or spin–orbit coupling, but for the values that name the coupling", "program": "dft", "known_error": "In our tests on 150 semiconductors to which it gave 1 to 4 eV, HSE06 missed the measured gap by 0.3 eV on average, and was up to about 1 eV too narrow in ionic ones."}, "notes": ["Coordinates of k are in the reciprocal axes of the conventional cell."], "values": {"band_gap_eV": 1.97, "gap_type": "indirect", "valence_top_at": "zone-boundary point k = (0, 0, 0.5)", "conduction_bottom_at": "zone-boundary point k = (1, 0, 0)", "least_direct_gap_eV": 2.0, "least_direct_gap_at": "zone-boundary point k = (0.5, 0.5, −0.5)", "band_gap_with_spin_orbit_eV": 1.95}, "structure": {"cell": {"a": 15.461, "b": 4.555, "c": 7.904, "beta": 99.78}, "sites": [["Ba", "2a", 0, 0, 0], ["Ba", "2a", 0.2255, 0, 0.7408], ["Ba", "2a", 0.508, 0, 0.4967], ["Ca", "2a", 0.7054, 0, 0.228], ["P", "2a", 0.1201, 0, 0.36], ["P", "2a", 0.6137, 0, 0.8771], ["Br", "2a", 0.3516, 0, 0.1348], ["Br", "2a", 0.8595, 0, 0.5953]], "relaxed_in": "r²SCAN+rVV10", "starting_structure": "a calculated one, made by putting other elements into a structure from the Materials Project or the Crystallography Open Database and relaxing it with the learned potential PET-OMat"}, "ground_state": {"method": "r²SCAN+rVV10", "program": "dft", "energy_above_hull_meV_per_atom": 26, "band_gap_eV": 1.49, "magnetic_order": "none"}, "notes_on_the_results": {"notes": ["The gap with spin–orbit coupling is HSE06's, less the 0.02 eV that the coupling takes from the gap in r²SCAN on this structure."]}, "run_times": {"this_property": ["HSE06 single point with band energies (8 atoms, 72 k-points, bands at 3 k-points): 11 s on 16 vCPUs (AMD EPYC).", "r²SCAN single point, 2 runs (8 atoms): 9 s (36 k-points) and 17 s (128 k-points) on 4 vCPUs (Intel Xeon).", "r²SCAN single point with band energies, 2 runs (8 atoms, 36 k-points): 13 s (bands at 18 k-points) and 32 s (bands at 60 k-points) on 4 vCPUs (Intel Xeon).", "r²SCAN+SOC single point with band energies (8 atoms, 36 k-points, with a search for the band edges over many further k-points): 45 s on 16 vCPUs (Intel Xeon).", "Together these used 20 vCPU-minutes.", "Of these, the runs added for a study of the band edges with spin–orbit coupling (methods run: r²SCAN, r²SCAN+SOC) used 17 vCPU-minutes.", "A calculation may also rest on runs that weren't added for it."]}}